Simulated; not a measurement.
{"formula": "Ba3Sr4Mg", "space_group": "P4/mmm", "property": "Bader charges", "method": {"name": "r²SCAN, with Bader's analysis of the density", "program": "our DFT code", "known_error": "In our tests on over 100 crystals, our DFT code's and VASP's mean charges of an element differed by 0.01 e in the median, and by about 0.3 e at most, in perchlorates, where our DFT code's match a calculation with all the electrons."}, "notes": ["Sites are numbered by element in the order of the structure's list, and are given only where an element's atoms differ by 0.05 e or more.", "A Bader charge is not an oxidation state: in a salt it's usually smaller, and in an alloy it also counts how the atoms share the space.", "Our own script averages the atoms' charges, and gives any maximum of the density on a bond between two like atoms of a non-metal or metalloid to those atoms."], "caution": "Some of these results are doubtful; see the notes after them.", "structure": {"cell": {"a": 4.245, "c": 24.704}, "sites": [["Ba", "1a", 0, 0, 0], ["Ba", "2g", 0, 0, 0.2771], ["Sr", "2h", 0.5, 0.5, 0.1367], ["Sr", "2h", 0.5, 0.5, 0.4158], ["Mg", "1b", 0, 0, 0.5]], "relaxed_in": "r²SCAN", "starting_structure": "a calculated one from the Alexandria database"}, "values": {"mean_charges_e": null}, "ground_state": {"method": "r²SCAN", "program": "our DFT code", "energy_above_hull_meV_per_atom": 23, "magnetic_order": "ferrimagnetic", "kind_of_order_is_decided_in_this_method": false}, "notes_on_the_results": {"notes": ["A run for this analysis departs from the ground state's: the energy differs by over 25 meV per atom and a moment differs by 0.16 μB. So one of the two isn't converged, or they are in different states. For that reason its figures, which follow, don't count as the crystal's values.", "Bader charges, in e, as each element's mean: Ba +0.35, Sr +0.14 and Mg −1.61.", "Where an element's atoms differ, their charges by site are: Sr1 −0.36 and Sr2 +0.64.", "The atoms' regions have mean volumes, in Å³, of: Ba 55.1, Sr 54.8 and Mg 60.6.", "The remaining notes are on the crystal's structure and ground state.", "DFT often gives a metal weak moments that the real one lacks, so this one's may not be real."]}, "run_times": {"this_property": ["Our DFT code, r²SCAN single point with Bader charges, 2 runs (8 atoms, 196 k-points, spin-polarised): 3.7 to 5.1 min each on 4 vCPUs (AMD EPYC)."]}}